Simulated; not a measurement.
{"formula": "CsPbBr3", "space_group": "Pnma", "property": "relaxed structure and ground state", "method": {"name": "vdW-DF3-opt2", "program": "VASP 6.6.1", "in_general": "The crystal is relaxed with density functional theory in VASP, a plane-wave PAW code, using vdW-DF3-opt2, a nonlocal van der Waals functional, with spin. DFT starts from a learned potential's guess (PET-MAD or PET-OMat) where that lies near the starting structure, and from the starting structure too where the guess goes far. A few collinear magnetic orders are tried wherever a moment survives, and the relaxation keeps the starting symmetry unless such an order lowers it. All this is at 0 K, for perfectly ordered crystals, without zero-point energy, spin–orbit coupling or a Hubbard U. VASP gives the energies, forces and stresses, and our own optimiser moves the atoms and the cell, with the stress corrected for the finite cutoff.", "caveats": ["Spin–orbit coupling, which is left out, may narrow this gap. In our tests on 186 insulators with lead, pooled over methods from PBE and r²SCAN to hybrids and G₀W₀, it took 0.3 eV off the gap in the median, and up to 1.4."]}, "structure": {"cell": {"a": 8.518, "b": 11.757, "c": 7.785}, "sites": [["Cs", "4c", 0.0813, 0.25, 0.4686], ["Pb", "4a", 0, 0, 0], ["Br", "4c", 0.4946, 0.25, 0.5746], ["Br", "8d", 0.192, 0.5387, 0.6811]], "relaxed_in": "vdW-DF3-opt2", "starting_structure": "a measured one from the Crystallography Open Database", "before_relaxation": {"space_group": "Pnma", "cell": {"a": 8.244, "b": 11.735, "c": 8.198}, "sites": [["Cs", "4c", 0.031, 0.25, 0.493], ["Pb", "4a", 0, 0, 0], ["Br", "4c", 0.4963, 0.25, 0.5455], ["Br", "8d", 0.2065, 0.5239, 0.7061]]}}, "values": {"volume_Å3_per_atom": 38.99, "density_g_per_cm3": 4.94, "formation_energy_eV_per_atom": -1.319, "band_gap_eV": 2.03, "least_direct_gap_eV": 2.03, "magnetic_order": "none"}, "measured": ["Measured at an unlisted temperature: a = 8.244 Å, b = 11.735 Å and c = 8.198 Å (Stoumpos et al., Crystal Growth & Design, 2013; COD 4510745). The relaxed volume is 1.7% smaller. In the measured cell, the relaxed fractional coordinates put every atom within 0.46 Å of its measured place."], "notes_on_the_results": {"notes": ["Relaxed CsPbBr₃: space group Pnma, 20 atoms in the primitive cell, 38.99 Å³ per atom, 4.94 g/cm³", "Neighbours: Cs has 9 Br at 3.60 to 4.29 Å [1 more Br at 5.07 Å]. Pb has 6 Br (2 at 3.00 and 4 at 3.01 Å) [PbBr₆ octahedron, angles 86 to 94°]. Br1 has 2 Pb at 3.00 Å (158° apart) and 3 Cs (1 at 3.62, 1 at 3.63 and 1 at 4.29 Å). Br2 has 2 Pb at 3.01 Å (147° apart) and 3 Cs (1 at 3.60, 1 at 3.86 and 1 at 3.89 Å).", "DFT ends in this structure both from the starting structure and from a learned potential's guess.", "Formation energy: −1.319 eV per atom, from bcc Cs (space group Im-3m), fcc Pb (space group Fm-3m) and solid Br₂ (space group Cmce).", "Magnetism: no moments survive from a start with parallel spins.", "Band gap (vdW-DF3-opt2): 2.03 eV, direct, at Γ. Spin–orbit coupling, which is left out, may narrow this gap. In our tests on 186 insulators with lead, pooled over methods from PBE and r²SCAN to hybrids and G₀W₀, it took 0.3 eV off the gap in the median, and up to 1.4."]}, "run_times": {"this_calculation": ["VASP, vdW-DF3-opt2 single point, 2 runs (20 atoms, 8 k-points, spin-polarised, light settings): 1.7 min each on 32 vCPUs (Intel Xeon).", "The learned potential PET-OMat, finite-difference Hessian to precondition DFT's relaxation, 3 runs (20 atoms): 10 to 11 s each on 4 vCPUs (AMD EPYC), summing to 31 s.", "VASP, vdW-DF3-opt2 relaxation, 3 runs (20 atoms): from 6.5 min (24 k-points, 3 steps) to 8.8 min (8 k-points, 7 steps) on 32 vCPUs, summing to 23 min.", "VASP, vdW-DF3-opt2 single point with band energies (20 atoms, 18 k-points, bands at 51 k-points): 5.6 min on 32 vCPUs (AMD EPYC).", "Together these used 17 vCPU-hours."]}}